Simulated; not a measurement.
{"formula": "MgCrVS4", "space_group": "Imma", "property": "band gap", "method": {"name": "HSE06, without phonons or spin–orbit coupling", "program": "dft", "known_error": "In our tests on 44 magnetic insulators of 3d metals, HSE06 missed the measured gap, mostly an edge of absorption, by 0.7 eV on average, and was usually too wide."}, "notes": ["HSE06 can open a false gap in a magnetic chalcogenide, pnictide or intermetallic compound of V, Cr, Fe, Co or Ni that is really a metal, or make a real gap far too wide: in one of our tests three times the measured one.", "The remaining notes are on the crystal's structure and ground state.", "r²SCAN can choose the wrong magnetic order, or give one to a crystal that really has none."], "caution": "The crystal's structure or ground state is in some doubt; see the notes after the results.", "values": {"band_gap_eV": 1.74, "gap_type": "direct", "valence_top_at": "Γ", "conduction_bottom_at": "Γ", "least_direct_gap_eV": 1.74}, "structure": {"cell": {"a": 7.116, "b": 7.211, "c": 10.395}, "sites": [["Mg", "4e", 0, 0.25, 0.6254], ["Cr", "4a", 0, 0, 0], ["V", "4c", 0.25, 0.25, 0.25], ["S", "8h", 0, 0.0186, 0.2335], ["S", "8i", 0.2272, 0.25, 0.0131]], "relaxed_in": "r²SCAN", "starting_structure": "a calculated one from the Alexandria database"}, "ground_state": {"method": "r²SCAN", "program": "dft", "energy_above_hull_meV_per_atom": 31, "band_gap_eV": 0.1, "magnetic_order": "ferromagnetic"}, "notes_on_the_results": {"notes": ["Both edges belong to the majority spin.", "The remaining notes are on the crystal's structure and ground state.", "The crystal's relaxation began in space group Imm2 with 14 atoms in the primitive cell, and ended within 0.03 Å of the higher symmetry of space group Imma.", "A distortion to a lower symmetry strains the crystal by up to 0.5%, which is averaged out in the structure that is given.", "Calculated moments can open a gap as narrow as this crystal's in one that is really a metal, as r²SCAN's do in TaSe₂, though a real gap may also be wider."]}, "run_times": {"this_property": ["HSE06 single point with band energies (14 atoms, 3×3×3 k-mesh, bands at 7 k-points, spin-polarised): 82 s on 16 vCPUs (AMD EPYC)."]}}